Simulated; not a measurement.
{"material": "amorphous SiO₂/largely crystalline HfO₂ with an oxide layer of 75% Ta and 25% Cs", "family": "dipole layers between amorphous silica and largely crystalline hafnia", "design": {"dopant": "Ta", "codopant": "Cs", "share": 25}, "added_cations_1e14_per_cm2": {"Cs": 1.81, "Ta": 5.44}, "method": "Learned potentials made this structure. NEP89 quenched the two films, and PET-MAD relaxed them, and then, with every mass set to 25 u, melted the middle of the stack at 5000 K, held it at 3200 K for 4.5 ps, cooled it to 1400 K in 9 ps and then to 100 K, and relaxed it. r²SCAN at 500 eV (PAW, Γ point, dipole correction) then relaxed it for up to 12 steps, towards 0.12 eV/Å. Atoms tagged 0 stayed where the potentials put them, and those tagged 2 moved as one body. The undoped stacks' and crystalline oxides' values were calculated beforehand in the DFT code, with the same PAW files. A threshold shift is the vacuum step of a blank, which is the same stack with a layer of HfO₂, less this stack's.", "check_against_measurements": "This method missed its check: for six elements, differences between mean shifts were 0.32 V off, where 0.25 was allowed and predicting no change gives 0.44. That supports a large change's direction, and not its size. The other quantities are unchecked. No measured shift was compared for Cs.", "limits": "There is no silicon channel, gate metal or fixed charge, and the layer was put at the interface by hand. The potentials have no explicit long-range electrostatics. PET-MAD's energies favour large dipoles more than r²SCAN's do, so it probably exaggerates differences between layers. The slab's free faces can set its gap. The melt's height is fixed by an assumed volume for each oxide, which the added thickness mostly repeats.", "note": "This is one small glass. Its step scatters from glass to glass by 0.6 to 1.2 V, depending on the layer, so only the mean of many is a prediction. A state's shares are as the DFT code divides it among the atoms, and another division would give other shares.", "zero_of_the_shifts": "The blank only adds HfO₂ to HfO₂, which should shift nothing, yet its vacuum step lies 0.26 ± 0.05 V from that of the stack with no layer, for an unknown cause. So the zero of these shifts is unsure by about that much, and those from the blank were mostly more negative than the measured ones.", "threshold_shift_of_all_cells_V": {"mean": -0.837, "standard_error": 0.093, "cells": 128, "mean_from_the_stack_with_no_layer": -0.572}, "r2SCAN": {"vacuum_step_hafnia_less_silica_eV": -1.029, "slab_gap_eV": 3.544, "highest_filled_state_shares": {"Si": 0.05, "O": 0.89, "Hf": 0.0, "Cs": 0.05, "Ta": 0.0}, "lowest_empty_state_shares": {"Si": 0.0, "O": 0.32, "Hf": 0.06, "Cs": 0.0, "Ta": 0.61}, "threshold_shift_V": -0.587, "largest_force_left_eV_per_angstrom": 0.118, "dopants": {"Cs": {"effective_coordination_number": 5.75, "oxygen_bond_angstrom": 3.152, "share_of_its_oxygens_on_Si": 0.5, "share_of_its_oxygens_on_Hf": 0.43}, "Ta": {"effective_coordination_number": 4.84, "oxygen_bond_angstrom": 1.922, "share_of_its_oxygens_on_Si": 0.13, "share_of_its_oxygens_on_Hf": 0.61}}, "Si_O_Si_bridges": 46, "oxygens_on_one_Si": 4, "O_O_bonds": 0}, "structure_from_the_learned_potentials": {"cell_angstrom": [10.5, 10.5, 30.0], "elements": "Si O Si O O O O O O Si O O O O Si Si O Si O Si O O O O Si O Si Si O O Si O O Si Si Si O O O Si O Si O O O Si Si Si Si O O O O O O O O O O O Si Si O O Si O O Si O O O O Hf O O O O O O O O O O O Hf Hf Hf O Hf O O O O O Hf Hf O O Hf O Hf O O O Hf O O O O Hf Hf O O Hf O O O O Hf Hf O O Hf Hf O O Hf O O Hf O O O Hf Hf O O O Hf O Hf O Hf O O Cs O Ta O O O O Ta O O O O Cs O O O Ta Ta O O O Ta Ta", "tags": "111010101100101011100001100001100000100110101101111001101110001000011100111121222112111212221112212122221211222122212111211211122111122112212222111111111111111111111111", "positions_angstrom": [[4.303, 9.476, 11.748], [0.029, 0.825, 10.266], [9.605, 8.324, 12.426], [9.895, 1.526, 6.204], [6.112, 2.279, 12.147], [2.95, 8.216, 5.482], [9.102, 7.985, 13.921], [3.954, 6.67, 8.907], [8.589, 1.314, 11.943], [10.113, 0.792, 11.833], [7.539, 0.433, 5.436], [5.524, 9.154, 5.407], [0.359, 7.325, 12.026], [8.316, 4.594, 7.848], [6.986, 8.83, 10.741], [4.426, 3.384, 8.73], [3.38, 2.737, 12.58], [7.247, 4.233, 9.033], [1.733, 2.706, 10.55], [0.412, 2.685, 6.747], [1.203, 8.597, 7.393], [1.874, 0.763, 8.372], [1.94, 2.366, 6.331], [7.235, 5.358, 10.213], [8.27, 5.285, 11.463], [10.326, 4.081, 6.182], [7.068, 9.426, 5.877], [8.041, 10.284, 8.477], [0.317, 2.795, 8.376], [3.826, 8.879, 10.288], [1.789, 2.799, 12.186], [9.375, 7.399, 7.428], [2.1, 6.208, 6.976], [9.219, 7.242, 5.81], [4.06, 9.236, 6.137], [2.875, 1.327, 7.182], [0.758, 1.617, 12.673], [3.12, 4.274, 8.402], [8.546, 5.795, 5.485], [7.595, 2.513, 11.496], [6.155, 7.977, 9.612], [1.636, 7.568, 6.204], [7.732, 6.154, 12.706], [5.764, 4.244, 8.377], [7.498, 2.847, 9.897], [4.576, 2.113, 11.626], [8.265, 1.59, 6.313], [4.598, 8.135, 9.092], [0.349, 6.652, 10.522], [4.517, 2.985, 10.276], [7.524, 10.174, 9.975], [0.289, 7.352, 5.277], [3.415, 0.221, 6.138], [9.708, 5.528, 10.736], [3.533, 8.867, 12.947], [9.588, 9.929, 8.141], [8.319, 3.806, 12.129], [4.171, 0.587, 11.471], [8.361, 8.217, 11.354], [7.849, 1.303, 7.891], [10.303, 8.498, 8.191], [2.657, 5.803, 8.451], [1.59, 5.979, 9.717], [7.112, 9.356, 7.509], [8.732, 4.411, 6.304], [4.313, 8.902, 7.688], [8.168, 8.371, 5.276], [1.024, 1.758, 9.398], [10.19, 9.823, 12.456], [10.476, 7.981, 9.679], [4.19, 2.051, 7.827], [7.878, 3.098, 5.811], [5.917, 5.453, 16.938], [7.615, 0.534, 21.146], [2.356, 4.568, 18.159], [6.068, 9.625, 18.54], [0.789, 4.312, 24.723], [1.173, 3.133, 20.573], [4.29, 4.313, 24.723], [0.79, 9.562, 24.724], [9.542, 1.903, 22.714], [4.439, 0.65, 21.108], [9.441, 6.2, 19.113], [7.79, 9.56, 24.723], [6.068, 9.975, 20.538], [3.229, 2.828, 17.172], [5.926, 6.67, 20.499], [4.291, 9.561, 24.723], [2.593, 8.062, 20.732], [6.041, 9.878, 22.904], [6.039, 1.905, 22.714], [9.541, 9.878, 22.903], [3.861, 3.152, 20.45], [7.996, 3.147, 20.67], [2.433, 4.749, 20.28], [2.54, 8.411, 24.294], [4.287, 7.121, 24.661], [9.156, 8.796, 18.587], [9.541, 3.161, 24.296], [9.767, 0.815, 19.122], [4.291, 5.746, 23.193], [7.792, 4.312, 24.724], [7.793, 7.12, 24.664], [4.292, 1.871, 24.67], [9.279, 7.482, 20.542], [2.54, 4.63, 22.905], [4.142, 5.799, 21.131], [7.798, 1.706, 16.965], [9.541, 4.625, 22.901], [6.041, 3.161, 24.297], [9.541, 8.41, 24.295], [6.017, 1.548, 19.136], [0.79, 7.119, 24.668], [4.292, 0.499, 23.198], [2.535, 7.157, 22.71], [4.869, 3.854, 17.055], [0.791, 1.87, 24.669], [3.989, 6.628, 16.715], [8.217, 4.657, 19.23], [0.647, 9.686, 18.652], [2.542, 1.908, 22.716], [0.533, 8.466, 20.381], [9.857, 2.164, 20.611], [2.54, 3.163, 24.298], [4.654, 8.371, 20.692], [7.357, 8.317, 20.468], [2.572, 1.429, 20.436], [6.042, 4.629, 22.906], [6.041, 7.154, 22.712], [5.912, 2.82, 20.67], [7.812, 5.926, 21.087], [0.778, 0.705, 21.15], [2.464, 9.828, 19.671], [7.792, 0.496, 23.196], [0.79, 5.748, 23.194], [2.68, 6.738, 19.278], [1.435, 8.187, 17.437], [7.791, 1.87, 24.666], [0.792, 0.498, 23.197], [2.264, 3.128, 15.482], [7.793, 5.745, 23.194], [9.544, 7.154, 22.712], [6.04, 8.411, 24.294], [2.542, 9.882, 22.906], [6.364, 6.954, 18.4], [4.076, 6.077, 13.103], [6.1, 4.637, 19.717], [8.198, 6.4, 14.578], [8.176, 7.285, 16.347], [7.12, 9.751, 16.44], [9.687, 3.256, 18.721], [1.008, 5.878, 21.132], [7.564, 8.398, 17.714], [1.376, 5.705, 15.816], [4.601, 1.189, 16.642], [5.943, 9.206, 11.895], [10.228, 2.937, 15.942], [2.038, 10.097, 14.858], [6.426, 5.844, 15.043], [1.238, 4.081, 13.06], [9.496, 5.111, 14.656], [6.2, 0.728, 17.398], [9.619, 1.83, 17.384], [2.289, 1.659, 18.468], [0.116, 0.307, 16.916], [7.609, 4.607, 17.38], [2.314, 6.488, 17.376], [0.754, 4.177, 14.945]]}, "structure_after_r2SCAN": {"cell_angstrom": [10.5, 10.5, 30.0], "elements": "Si O Si O O O O O O Si O O O O Si Si O Si O Si O O O O Si O Si Si O O Si O O Si Si Si O O O Si O Si O O O Si Si Si Si O O O O O O O O O O O Si Si O O Si O O Si O O O O Hf O O O O O O O O O O O Hf Hf Hf O Hf O O O O O Hf Hf O O Hf O Hf O O O Hf O O O O Hf Hf O O Hf O O O O Hf Hf O O Hf Hf O O Hf O O Hf O O O Hf Hf O O O Hf O Hf O Hf O O Cs O Ta O O O O Ta O O O O Cs O O O Ta Ta O O O Ta Ta", "tags": "111010101100101011100001100001100000100110101101111001101110001000011100111121222112111212221112212122221211222122212111211211122111122112212222111111111111111111111111", "positions_angstrom": [[4.302, 9.465, 11.729], [0.035, 0.842, 10.266], [9.62, 8.361, 12.42], [9.895, 1.526, 6.204], [6.132, 2.268, 12.144], [2.95, 8.216, 5.482], [9.098, 8.065, 13.918], [3.954, 6.67, 8.907], [8.613, 1.325, 11.95], [10.14, 0.813, 11.836], [7.539, 0.433, 5.436], [5.524, 9.154, 5.407], [0.342, 7.324, 12.02], [8.316, 4.594, 7.848], [6.988, 8.844, 10.738], [4.426, 3.384, 8.73], [3.402, 2.706, 12.568], [7.249, 4.234, 9.034], [1.77, 2.707, 10.52], [0.412, 2.685, 6.747], [1.203, 8.597, 7.393], [1.874, 0.763, 8.372], [1.94, 2.366, 6.331], [7.246, 5.36, 10.212], [8.304, 5.287, 11.444], [10.326, 4.081, 6.182], [7.068, 9.426, 5.877], [8.041, 10.284, 8.477], [0.317, 2.795, 8.376], [3.837, 8.884, 10.265], [1.822, 2.822, 12.15], [9.375, 7.399, 7.428], [2.1, 6.208, 6.976], [9.219, 7.242, 5.81], [4.06, 9.236, 6.137], [2.875, 1.327, 7.182], [0.778, 1.664, 12.659], [3.12, 4.274, 8.402], [8.546, 5.795, 5.485], [7.615, 2.52, 11.5], [6.166, 7.972, 9.61], [1.636, 7.568, 6.204], [7.824, 6.211, 12.659], [5.764, 4.244, 8.377], [7.513, 2.852, 9.9], [4.602, 2.099, 11.615], [8.265, 1.59, 6.313], [4.612, 8.128, 9.083], [0.354, 6.653, 10.518], [4.536, 2.985, 10.274], [7.488, 10.198, 9.965], [0.289, 7.352, 5.277], [3.415, 0.221, 6.138], [9.732, 5.508, 10.697], [3.498, 8.851, 12.902], [9.588, 9.929, 8.141], [8.322, 3.82, 12.134], [4.203, 0.575, 11.448], [8.385, 8.283, 11.337], [7.849, 1.303, 7.891], [10.303, 8.498, 8.191], [2.657, 5.803, 8.451], [1.604, 5.987, 9.719], [7.112, 9.356, 7.509], [8.732, 4.411, 6.304], [4.313, 8.902, 7.688], [8.168, 8.371, 5.276], [1.03, 1.761, 9.392], [10.247, 9.844, 12.444], [10.486, 7.982, 9.675], [4.19, 2.051, 7.827], [7.878, 3.098, 5.811], [6.059, 5.607, 16.824], [7.764, 0.624, 21.033], [2.47, 4.698, 18.035], [6.116, 9.764, 18.433], [0.949, 4.455, 24.614], [1.314, 3.257, 20.452], [4.45, 4.455, 24.615], [0.95, 9.704, 24.615], [9.702, 2.046, 22.605], [4.612, 0.807, 20.99], [9.617, 6.262, 18.99], [7.95, 9.703, 24.614], [6.199, 10.085, 20.43], [3.378, 2.976, 17.066], [6.061, 6.76, 20.393], [4.451, 9.703, 24.615], [2.748, 8.166, 20.617], [6.201, 10.021, 22.795], [6.198, 2.048, 22.606], [9.701, 10.02, 22.794], [3.996, 3.28, 20.309], [8.141, 3.239, 20.586], [2.577, 4.869, 20.151], [2.699, 8.553, 24.186], [4.447, 7.263, 24.552], [9.344, 8.851, 18.425], [9.701, 3.304, 24.188], [9.919, 0.901, 19.009], [4.451, 5.888, 23.085], [7.952, 4.454, 24.616], [7.953, 7.262, 24.555], [4.452, 2.014, 24.562], [9.472, 7.563, 20.389], [2.7, 4.772, 22.796], [4.274, 5.93, 21.02], [7.95, 1.822, 16.839], [9.701, 4.768, 22.792], [6.201, 3.303, 24.188], [9.701, 8.552, 24.186], [6.193, 1.688, 19.008], [0.95, 7.262, 24.559], [4.452, 0.641, 23.089], [2.694, 7.299, 22.601], [4.994, 4.029, 17.049], [0.951, 2.013, 24.561], [4.137, 6.768, 16.55], [8.36, 4.741, 19.136], [0.796, 9.794, 18.528], [2.702, 2.051, 22.607], [0.697, 8.578, 20.26], [10.007, 2.266, 20.496], [2.7, 3.305, 24.19], [4.815, 8.492, 20.622], [7.524, 8.423, 20.146], [2.723, 1.548, 20.317], [6.202, 4.771, 22.797], [6.201, 7.296, 22.603], [6.059, 2.92, 20.571], [7.976, 6.071, 20.976], [0.934, 0.825, 21.04], [2.619, 9.948, 19.562], [7.952, 0.638, 23.088], [0.95, 5.89, 23.085], [2.862, 6.858, 19.147], [1.609, 8.307, 17.314], [7.95, 2.012, 24.557], [0.952, 0.641, 23.088], [2.447, 3.306, 15.362], [7.953, 5.888, 23.086], [9.704, 7.296, 22.603], [6.2, 8.553, 24.185], [2.702, 10.024, 22.798], [6.367, 7.054, 18.34], [4.172, 6.076, 13.034], [6.256, 4.74, 19.672], [8.255, 6.443, 14.546], [8.02, 7.318, 16.312], [7.292, 9.855, 16.421], [9.812, 3.337, 18.627], [1.177, 6.037, 21.013], [7.633, 8.509, 17.738], [1.524, 5.848, 15.687], [4.751, 1.351, 16.503], [5.935, 9.176, 11.898], [10.415, 3.055, 15.882], [2.364, 10.332, 14.863], [6.5, 5.766, 14.886], [1.307, 4.151, 12.957], [9.62, 5.22, 14.61], [6.34, 0.866, 17.275], [9.77, 1.916, 17.276], [2.439, 1.79, 18.349], [0.274, 0.408, 16.792], [7.723, 4.718, 17.306], [2.479, 6.618, 17.245], [0.884, 4.306, 14.86]]}, "run_times": ["melt and quench of 2 cells with the learned potential PET-MAD, 64 runs (168 atoms): 2,110 to 6,771 s each on 4 vCPUs (AMD EPYC, Intel Xeon).", "r²SCAN relaxation, 128 runs (168 atoms): 144 to 1,174 s each on 16 vCPUs (AMD EPYC, Intel Xeon).", "HSE06 single point, 4 runs (168 atoms): 467 to 1,101 s each on 16 vCPUs (AMD EPYC)."]}